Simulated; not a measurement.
{"formula": "BaB2Se4", "space_group": "Cc", "property": "point defect", "of": {"defect": "Ba vacancy"}, "method": {"name": "r²SCAN+rVV10 supercell at one k-point, searched from several starting structures in PBEsol, corrected for its size, and set against HSE06's band edges", "program": "VASP 6.6.1, with our DFT code for the band edges and the permittivity, and pydefect 0.10.1 for the correction"}, "notes": ["Charges from +4 to −2 were calculated, in a supercell of 56 atoms whose images lie 11.7 Å apart. There, at one mean-value k-point, away from Γ, VASP relaxed 65 defect structures with PBEsol, and then, with r²SCAN+rVV10, the best at each charge that the defect held. A relaxation stops, often at its first step in the second functional, once it is predicted to gain under 4 meV more in the first or 8 meV in the second, and that gain is counted. One that runs out of steps may have up to 50 meV left. The size correction (after Kumagai and Oba) uses a static permittivity of 9.0 to 10.7 by axis.", "Only the nearest neighbours are listed, so longer bonds may be left out.", "The remaining notes are on the crystal's structure and ground state.", "The gap in r²SCAN+rVV10 is typically 20 to 30% too narrow, by our tests."], "caution": "Some of these results are doubtful; see the notes after them.", "structure": {"cell": {"a": 6.927, "b": 16.517, "c": 6.38, "beta": 112.34}, "sites": [["Ba", "4a", 0, 0.1556, 0], ["B", "4a", 0.0821, 0.4798, 0.9101], ["B", "4a", 0.3109, 0.1352, 0.588], ["Se", "4a", 0.105, 0.2191, 0.5301], ["Se", "4a", 0.2712, 0.4854, 0.7311], ["Se", "4a", 0.3088, 0.0475, 0.7906], ["Se", "4a", 0.4904, 0.1399, 0.4133]], "relaxed_in": "r²SCAN+rVV10", "starting_structure": "a guess, made by putting other elements into another crystal's structure, and relaxing or resizing it with learned potentials"}, "values": {"stable_charges": null, "transition_levels": null, "formation_energy_with_fermi_level_at_valence_band_top_eV": null, "formation_energy_with_fermi_level_in_mid_gap_eV": null}, "ground_state": {"method": "r²SCAN+rVV10", "program": "our DFT code", "energy_above_hull_meV_per_atom": 0, "magnetic_order": "none"}, "notes_on_the_results": {"notes": ["The band edges are HSE06's, by our DFT code, 2.9 eV apart. Aligned by the mean electrostatic potential, HSE06's valence-band top lies 0.29 eV below r²SCAN+rVV10's, and its conduction-band bottom 0.24 eV above r²SCAN+rVV10's, whose gap is 2.39 eV with the supercell's settings. Unless it is said below, a deep level stays put while those edges move, so its depth changes by that edge's shift.", "The defect's levels aren't settled, since at a charge of +4 the whole cell rearranged. Started from the same rearrangement, the perfect supercell gains nothing that matters in PBEsol, so the rearrangement is the defect's own, and reaches too far for this cell.", "The study goes on without counting those runs of the defect, so none of the numbers below is settled. That leaves no calculated state at a charge of +4, though one there may be stable. It may lie far lower, so any formation energy below may be far too high, and any charge beyond those that were calculated is a guess. As the Fermi level rises through the gap, the defect's charge goes from 0 to −1, then −2. (0/−1) isn't settled: it comes out 0.81 eV above the valence-band top and 2.11 eV below the conduction-band bottom, but would move towards the trapped hole's level by as much as that one is too deep. The crossing (0/−2) doesn't depend on that, and lies 0.94 eV above the valence-band top. (−1/−2) lies 1.08 eV above the valence-band top and 1.85 eV below the conduction-band bottom: its hole traps itself on a single Se (one with 1 B and 2 Ba neighbours), though it is at the point of spreading. That comes from the closed shell's own orbital, counted from the band edge, which avoids the self-interaction that spreads such a carrier. This level moves with that edge, so HSE06's shift is no part of its depth.", "At a charge of −2, its 10 nearest Se (at first 3.35 to 4.06 Å away) move by up to 0.2 Å outwards and 0.2 Å inwards, and its 4 nearest B (at first 3.56 to 4.00 Å away) move by under 0.05 Å on average. At a charge of 0, one Se atom nearby moves 1.8 Å towards the site, and then has 1 B at 1.99 Å and 1 Se at 2.39 Å. At a charge of −1 the defect has the trapped hole. 51% of its orbital is on one Se, with 21% in all on two more Se nearby. The first Se's bond to B, of 1.91 Å, lengthens by 0.04 Å, and its 2 bonds to Ba, of 3.37 Å, lengthen by between 0.09 and 0.20 Å.", "Formation energy, not settled: 0.60 eV with the Fermi level in mid-gap (1.63 eV at the valence-band top and −2.33 eV at the conduction-band bottom), under the conditions of growth that favour the defect most, with a chemical potential, counted from the element at 0 K, of −4.89 eV for Ba, in equilibrium with solid BSe from our own calculations and solid Ba₂B₄Se₁₃ from the Materials Project. Under the conditions that favour it least, it costs 0.11 eV more. Where the energy is below zero, the defect would form until it had moved the Fermi level.", "At a charge of −1 the defect can capture an electron from the conduction-band bottom, which frees 1.85 eV. Its luminescence isn't settled, since its levels aren't, so these numbers are only for information. The atoms then move, by 6.5 amu^½ Å in mass-weighted distance, and give 0.34 eV to phonons, so the emission peaks at 1.51 eV. Of that relaxation, 0.15 eV is the correction for the cell's size, mostly for the ions' polarisation beyond it. The motion and its forces are only those within the cell. By the forces that set off that motion, the phonons' mean energy is 43 meV, and so the Huang–Rhys factor is 7.8. That makes the band 0.29 eV wide at half its height in the cold, and 0.35 eV at 300 K. The two states' parabolas cross 1.7 eV up, which is the classical barrier to capture without light. Any error in HSE06's gap passes into these energies.", "At a charge of +4, +3, +2, +1 and 0 at least one starting structure didn't settle, or rearranged the whole cell, and is left out. At a charge of 0 or above, the vacancy's holes can bond the anions around it in many ways. So further starting structures brought those anions together, or moved one towards the empty site. The most promising new structures, if any, were also relaxed in r²SCAN+rVV10, and count where it finds them clearly lower. A still lower one isn't ruled out.", "These further numbers aren't settled. A state at a charge of +4 isn't counted, since the whole cell rearranged. If it is counted, then by r²SCAN+rVV10's own states, at +4, +3, +2, +1, 0, −1 and −2, without the trapped one, (+4/0) lies 0.08 eV above the valence-band top."], "on_the_method": {"known_error": "This sort of defect wasn't checked systematically, but donors' levels deeper than 0.1 eV were 0.4 eV from measured ones on average, and anion vacancies' 0.6 eV; formation energies were 0.5 eV off for Schottky and Frenkel pairs, nearly all in halides, and a like calculation of neutral oxygen vacancies was 0.8 eV off."}}, "run_times": {"this_property": ["Our DFT code, r²SCAN single point, 2 runs (14 atoms): 16 s (32 k-points) and 33 s (120 k-points) on 4 vCPUs (AMD EPYC).", "Our DFT code, r²SCAN single point with band energies (14 atoms, 32 k-points, bands at 80 k-points): 21 s on 16 vCPUs (AMD EPYC).", "Our DFT code, r²SCAN single point with band energies, 2 runs (14 atoms, 32 k-points): 22 s (bands at 15 k-points) and 26 s (bands at 25 k-points) on 4 vCPUs (AMD EPYC).", "Our DFT code, HSE06 single point with band energies (14 atoms, 32 k-points, bands at 3 k-points): 2.9 min on 16 vCPUs (AMD EPYC).", "Our DFT code, r²SCAN single point with band energies (14 atoms, 60 k-points, bands at 4 k-points): 22 s on 4 vCPUs (AMD EPYC).", "Our DFT code, r²SCAN DFPT Γ-point phonons, permittivity and Born charges with their ground state (14 atoms, 48 k-points, further k-points of its own for the field's response): 75 s on 16 vCPUs (AMD EPYC).", "pydefect, finite-size charge corrections, 59 runs: 2 to 5 s each on 4 vCPUs, summing to 2.6 min.", "Its runs, timed or not, include those on the perfect crystal, and any on an element, but not those behind its hull of competing phases."]}}